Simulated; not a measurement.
{"formula": "Y3Sc4Rh4", "space_group": "Immm", "property": "electric field gradients and quadrupole couplings", "method": {"name": "r²SCAN", "program": "dft", "known_error": "In our tests on 74 crystals, 83 quadrupole couplings of various elements lay typically 10% from the measured ones, and within 25% four times in five, though small ones can be far off."}, "notes": ["The gradients are for atoms at rest. Vzz is the tensor's principal value of largest size. A coupling is the size of eQVzz/h, for the isotope's tabulated quadrupole moment Q (Stone, IAEA, INDC(NDS)-0833, 2021). A site's number counts its element's sites in the structure's order."], "caution": "Some of these results are doubtful; see the notes after them.", "structure": {"cell": {"a": 3.78, "b": 8.432, "c": 14.773}, "sites": [["Y", "2a", 0, 0, 0], ["Y", "4j", 0.5, 0, 0.3915], ["Sc", "8l", 0, 0.3116, 0.3332], ["Rh", "4h", 0, 0.2057, 0.5], ["Rh", "4i", 0, 0, 0.233]], "relaxed_in": "r²SCAN", "starting_structure": "a calculated one from the Alexandria database"}, "values": {"sites": {"Y1": {"Vzz_1e21_V_per_m2": 2.71, "asymmetry": 0.43}, "Y2": {"Vzz_1e21_V_per_m2": 6.39, "asymmetry": 0.61}, "Sc": {"Vzz_1e21_V_per_m2": -0.22, "asymmetry": 0.1, "Vzz_axis": "at 32° to its shortest bond (to Rh)", "isotope": "45Sc", "quadrupole_coupling_size_MHz": 1.19, "highest_NQR_line_MHz": 0.255}, "Rh1": {"Vzz_1e21_V_per_m2": 14.6, "asymmetry": 0.31}, "Rh2": {"Vzz_1e21_V_per_m2": 11.1, "asymmetry": 0.64}}}, "ground_state": {"method": "r²SCAN", "program": "dft", "energy_above_hull_meV_per_atom": 73, "magnetic_order": "none"}, "notes_on_the_results": {"notes": ["Among the atoms of Sc, Vzz lies along 2 different directions.", "At Y1, Y2, Rh1 and Rh2, a coarser mesh of k-points may change the gradient by up to a quarter, or by 0.04 × 10²¹ V/m² where it is small."]}, "run_times": {"this_property": ["r²SCAN single point with electric field gradients, 2 runs (11 atoms): 12 s (480 k-points) and 14 s (960 k-points) on 16 vCPUs (AMD EPYC)."]}}